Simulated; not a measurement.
{"formula": "La7ZnP2", "space_group": "Pmc2_1", "property": "altermagnetism and spin splitting", "method": {"name": "r²SCAN+rVV10", "program": "dft", "known_error": "Its classing of a given order agreed with a second analysis for all 137 antiferromagnets in our tests, so it is as sure as the calculated order and structure."}, "notes": ["These values belong to the calculated collinear order, which may well not be the real one, and another order would have others."], "caution": "The crystal's structure or ground state is in some doubt; see the notes after the results.", "structure": {"cell": {"a": 4.02, "b": 11.511, "c": 12.99}, "sites": [["La", "2a", 0, 0.0357, 0], ["La", "2a", 0, 0.1837, 0.2425], ["La", "2a", 0, 0.2493, 0.5577], ["La", "2a", 0, 0.3184, 0.8723], ["La", "2a", 0, 0.463, 0.1157], ["La", "2b", 0.5, 0.0848, 0.7568], ["La", "2b", 0.5, 0.4133, 0.3609], ["Zn", "2b", 0.5, 0.2491, 0.0566], ["P", "2b", 0.5, 0.1373, 0.4064], ["P", "2b", 0.5, 0.3622, 0.7085]], "relaxed_in": "r²SCAN+rVV10", "starting_structure": "a calculated one from the Alexandria database"}, "values": {"is_altermagnet": false, "largest_spin_moment_within_a_sphere_μB": 0.2}, "ground_state": {"method": "r²SCAN+rVV10", "program": "dft", "energy_above_hull_meV_per_atom": 30, "magnetic_order": "antiferromagnetic", "kind_of_order_is_decided_in_this_method": false}, "notes_on_the_results": {"notes": ["In the calculated order, spins are parallel out to 5.26 Å, and opposed in all of the La3–La5 pairs at 6.25 Å and in all of the La5–La5 pairs at 6.55 Å. An element's sites are numbered as they come in the structure. The real crystal's pattern can be another.", "It isn't an altermagnet, since a translation takes one spin's atoms to the other's, which makes the two spins' bands the same at every k-point. None of the orders that were searched is one.", "The remaining notes are on the crystal's structure and ground state.", "The crystal's structure is within 0.1 Å of space group Pbam.", "The crystal's relaxation began in space group P4/mbm with 20 atoms in the primitive cell, and didn't keep that symmetry.", "The magnetic order is undecided, since the lowest states are too close to rank with confidence. Only some starts reach its moments, and DFT often gives such a metal moments that the real one lacks, so this one's may not be real."]}}